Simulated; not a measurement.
{"formula": "Pb3(B3O7)(NO3)", "space_group": "Pnma", "property": "relaxed structure and ground state", "method": {"name": "vdW-DF-cx", "program": "VASP 6.6.1", "in_general": "The crystal is relaxed with density functional theory in VASP, a plane-wave PAW code, using vdW-DF-cx, a nonlocal van der Waals functional, with spin. DFT starts from a learned potential's guess (PET-MAD or PET-OMat) where that lies near the starting structure, and from the starting structure too where the guess goes far. A few collinear magnetic orders are tried wherever a moment survives, and the relaxation keeps the starting symmetry unless such an order lowers it. All this is at 0 K, for perfectly ordered crystals, without zero-point energy, spin–orbit coupling or a Hubbard U. VASP gives the energies, forces and stresses, and our own optimiser moves the atoms and the cell, with the stress corrected for the finite cutoff.", "caveats": ["Spin–orbit coupling, which is left out, may narrow this gap. In our tests on 186 insulators with lead, pooled over methods from PBE and r²SCAN to hybrids and G₀W₀, it took 0.3 eV off the gap in the median, and up to 1.4."]}, "values": {"volume_Å3_per_atom": 13.5, "density_g_per_cm3": 5.99, "formation_energy_eV_per_atom": -1.668, "band_gap_eV": 3.03, "least_direct_gap_eV": 3.06, "magnetic_order": "none"}, "structure": {"cell": {"a": 10.346, "b": 8.038, "c": 11.038}, "sites": [["Pb", "4c", 0.2285, 0.25, 0.0345], ["Pb", "8d", 0.0763, 0.5205, 0.771], ["B", "4c", 0.1608, 0.25, 0.3008], ["B", "8d", 0.1209, 0.0984, 0.4953], ["N", "4c", 0.3845, 0.25, 0.5874], ["O", "4c", 0.0567, 0.25, 0.2086], ["O", "4c", 0.102, 0.25, 0.5557], ["O", "4c", 0.286, 0.25, 0.2373], ["O", "4c", 0.3712, 0.25, 0.7008], ["O", "8d", 0.1061, 0.6134, 0.0305], ["O", "8d", 0.1179, 0.5449, 0.5622], ["O", "8d", 0.151, 0.0953, 0.3738]], "relaxed_in": "vdW-DF-cx", "starting_structure": "a measured one from the Crystallography Open Database", "before_relaxation": {"space_group": "Pnma", "cell": {"a": 10.348, "b": 7.891, "c": 11.212}, "sites": [["Pb", "4c", 0.2237, 0.25, 0.0362], ["Pb", "8d", 0.0867, 0.5191, 0.7647], ["B", "4c", 0.1539, 0.25, 0.3043], ["B", "8d", 0.1232, 0.0974, 0.4963], ["N", "4c", 0.3838, 0.25, 0.5942], ["O", "4c", 0.0437, 0.25, 0.2223], ["O", "4c", 0.1002, 0.25, 0.5538], ["O", "4c", 0.2734, 0.25, 0.2332], ["O", "4c", 0.3616, 0.25, 0.7012], ["O", "8d", 0.1024, 0.6151, 0.0377], ["O", "8d", 0.1209, 0.5484, 0.561], ["O", "8d", 0.1527, 0.0952, 0.3767]]}}, "measured": ["Measured at an unlisted temperature: a = 10.348 Å, b = 7.891 Å and c = 11.212 Å (Song et al., Inorganic Chemistry, 2013; COD 4335616). The relaxed volume is 0.3% larger. In the measured cell, the relaxed fractional coordinates put every atom within 0.21 Å of its measured place."], "notes_on_the_results": {"notes": ["Relaxed Pb₃(B₃O₇)(NO₃): space group Pnma, 68 atoms in the primitive cell, 13.50 Å³ per atom, 5.99 g/cm³", "Neighbours: Pb1 has 4 O (2 at 2.31, 1 at 2.32 and 1 at 2.62 Å) [PbO₄, all to one side, with angles of 58, 72, 91 and 112°]. Pb2 has 8 O (3 at 2.31 to 2.36 and 5 at 2.91 to 3.10 Å) [1 more O at 3.23 Å]. B1 has 4 O (1 at 1.47 and 3 at 1.48 Å). B2 has 3 O (1 at 1.37, 1 at 1.38 and 1 at 1.40 Å). N has 3 O (1 at 1.26 and 2 at 1.27 Å). O1 has 1 B at 1.48 Å and 3 Pb (2 at 2.31 and 1 at 2.62 Å). O2 has 2 B at 1.40 Å (121° apart). O3 has 1 B at 1.47 Å and 3 Pb (1 at 2.32 and 2 at 2.36 Å). O4 has 1 N at 1.26 Å. O5 has 1 N at 1.27 Å and 1 Pb at 2.98 Å (N–O–Pb 135°). O6 has 1 B at 1.37 Å and 2 Pb at 2.31 and 2.35 Å. O7 has 2 B at 1.38 and 1.48 Å (122° apart) and 1 Pb at 2.91 Å. The shortest Pb–B distance is 3.02 Å, Pb–N 3.33 Å and Pb–Pb 3.69 Å.", "Formation energy: −1.668 eV per atom, from fcc Pb (space group Fm-3m), α-rhombohedral B (space group R-3m), N₂ molecules and O₂ molecules.", "Magnetism: no moments survive from a start with parallel spins.", "Band gap (vdW-DF-cx): 3.03 eV, indirect, from Γ to the zone-boundary point k = (0.5, 0, 0.5). The least direct gap is 3.06 eV, at Γ. Spin–orbit coupling, which is left out, may narrow this gap. In our tests on 186 insulators with lead, pooled over methods from PBE and r²SCAN to hybrids and G₀W₀, it took 0.3 eV off the gap in the median, and up to 1.4. Here k is in the reciprocal axes of the conventional cell."]}, "run_times": {"this_calculation": ["The learned potential PET-MAD, first guess at the structure, which DFT may not use (68 atoms): 22 s on 4 vCPUs (Intel Xeon).", "VASP, vdW-DF-cx single point (68 atoms, 8 k-points, spin-polarised, light settings): 16 min on 32 vCPUs (AMD EPYC).", "The learned potential PET-OMat, finite-difference Hessian to precondition DFT's relaxation, 2 runs (68 atoms): 21 s each on 4 vCPUs.", "VASP, vdW-DF-cx relaxation, 2 runs (68 atoms): 38 min (24 k-points, 3 steps) and 53 min (8 k-points, 8 steps) on 32 vCPUs.", "VASP, vdW-DF-cx single point with band energies (68 atoms, 12 k-points, bands at 66 k-points): 47 min on 32 vCPUs (AMD EPYC).", "Together these used 82 vCPU-hours."]}}